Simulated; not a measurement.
{"material": "amorphous SiO₂/largely crystalline HfO₂ with an oxide layer of 50% Sn and 50% Ti, at 10.9×10¹⁴ cations/cm²", "family": "thinner and thicker dipole layers between amorphous silica and largely crystalline hafnia", "design": {"dopant": "Ti", "codopant": "Sn", "share": 50, "cations": 12}, "added_cations_1e14_per_cm2": {"Sn": 5.44, "Ti": 5.44}, "method": "Learned potentials made this structure. NEP89 quenched the two films, and PET-MAD relaxed them, and then, with every mass set to 25 u, melted the middle of the stack at 5000 K, held it at 3200 K for 4.5 ps, cooled it to 1400 K in 9 ps and then to 100 K, and relaxed it. r²SCAN at 500 eV (PAW, Γ point, dipole correction) then relaxed it for up to 12 steps, towards 0.12 eV/Å. Atoms tagged 0 stayed where the potentials put them, and those tagged 2 moved as one body. The undoped stacks' and crystalline oxides' values were calculated beforehand in the DFT code, with the same PAW files. A threshold shift is the vacuum step of a blank, which is the same stack with a layer of HfO₂, less this stack's. The blank's layer has as many cations as this one. What HSE06 adds to the blank is taken from a blank with eight. No cell was tested for whether bonds still join the silica to the hafnia.", "check_against_measurements": "At this dose the method failed its check. With La, Al and Y, mean shifts from the blank were 0.37 V off, where predicting no shift gives 0.29, though the three came out in the measured order. From the stack with no layer, which wasn't the check's zero, they were 0.20 V off. The measured values were interpolated or scaled from other doses, and the other elements and quantities are unchecked at this one. No measured shift was compared for Sn. Measured with Ti alone, in other stacks: about +0.25 V for 1 nm of its oxide (Maeng et al., Applied Physics Letters 96, 082905, 2010).", "limits": "There is no silicon channel, gate metal or fixed charge, and the layer was put at the interface by hand. The potentials have no explicit long-range electrostatics. PET-MAD's energies favour large dipoles more than r²SCAN's do, so it probably exaggerates differences between layers. The slab's free faces can set its gap. The melt's height is fixed by an assumed volume for each oxide, which the added thickness mostly repeats.", "note": "This is one small glass. Its step scatters from glass to glass by 0.6 to 1.2 V, depending on the layer, so only the mean of many is a prediction. A state's shares are as the DFT code divides it among the atoms, and another division would give other shares.", "zero_of_the_shifts": "The blank only adds HfO₂ to HfO₂, which should shift nothing, yet its vacuum step lies 0.41 ± 0.05 V from that of the stack with no layer, for an unknown cause. So the zero of these shifts is unsure by about that much, and those from the blank were mostly more negative than the measured ones. This layer's mean shift is negative from the blank and positive from the stack with no layer, so the calculation doesn't show which way it moves a threshold.", "threshold_shift_of_all_cells_V": {"mean": -0.137, "standard_error": 0.065, "cells": 120, "mean_from_the_stack_with_no_layer": 0.294}, "r2SCAN": {"vacuum_step_hafnia_less_silica_eV": -0.917, "slab_gap_eV": 2.581, "highest_filled_state_shares": {"O": 0.95, "Si": 0.0, "Hf": 0.04, "Sn": 0.0, "Ti": 0.0}, "lowest_empty_state_shares": {"O": 0.53, "Si": 0.01, "Hf": 0.03, "Sn": 0.3, "Ti": 0.13}, "threshold_shift_V": -0.152, "largest_force_left_eV_per_angstrom": 0.112, "dopants": {"Sn": {"effective_coordination_number": 5.03, "oxygen_bond_angstrom": 2.044, "share_of_its_oxygens_on_Si": 0.12, "share_of_its_oxygens_on_Hf": 0.67}, "Ti": {"effective_coordination_number": 3.99, "oxygen_bond_angstrom": 1.832, "share_of_its_oxygens_on_Si": 0.18, "share_of_its_oxygens_on_Hf": 0.55}}, "Si_O_Si_bridges": 43, "oxygens_on_one_Si": 10, "O_O_bonds": 0}, "HSE06_on_that_structure": {"vacuum_step_hafnia_less_silica_eV": -0.972, "slab_gap_eV": 3.619}, "structure_from_the_learned_potentials": {"cell_angstrom": [10.5, 10.5, 30.0], "elements": "O O Si O Si O Si O O O O Si O Si O O Si O O O O O O Si O O O O Si O O O Si Si Si O O Si O O Si O Si O O Si Si O O Si O Si Si O Si Si O O O O O O O O O O O Si O O Si Si O O Hf Hf O O O Hf Hf O O O O Hf Hf O Hf O Hf Hf O O O O O O O Hf Hf O O O O O O O O O Hf Hf O O O Hf Hf O O Hf O Hf O O O O Hf O Hf Hf O Hf Hf O O O O O Hf O Hf O O O O O Sn O O O O O Ti O O O Sn O O Ti Sn Ti O O Ti O O Sn O Sn O O O O Sn O O Ti Ti O", "tags": "000011001110110101010000001100001000010110110011101011110100011001001010111221221112122122212111212211112111122112121222212221112221122212121221111111111111111111111111111111111111", "positions_angstrom": [[2.664, 7.051, 7.342], [5.564, 3.476, 7.813], [6.219, 0.589, 6.843], [2.446, 10.055, 8.753], [5.132, 4.364, 11.624], [7.314, 2.722, 10.099], [6.163, 3.412, 6.313], [1.375, 8.033, 5.309], [8.763, 9.018, 11.118], [6.729, 6.754, 9.924], [0.037, 7.275, 12.098], [8.824, 4.387, 7.131], [3.607, 7.247, 16.839], [7.826, 3.161, 11.576], [7.292, 1.156, 7.955], [0.769, 5.268, 10.628], [5.41, 6.345, 5.819], [4.126, 7.279, 9.584], [6.736, 7.254, 5.51], [0.512, 9.962, 10.167], [0.376, 8.959, 7.56], [8.032, 5.595, 7.811], [9.531, 3.603, 8.371], [0.558, 3.048, 8.393], [3.46, 4.846, 8.392], [6.916, 9.828, 6.109], [8.779, 7.669, 16.286], [8.907, 0.777, 9.88], [0.179, 8.973, 5.962], [4.008, 6.889, 5.125], [3.392, 2.081, 8.413], [5.607, 4.732, 5.495], [0.96, 6.651, 13.373], [7.649, 8.38, 6.301], [3.836, 6.4, 8.269], [9.908, 4.815, 5.99], [5.872, 1.86, 5.846], [9.688, 10.362, 10.932], [5.21, 6.528, 7.418], [1.286, 7.646, 9.665], [0.426, 3.776, 11.188], [7.77, 8.082, 7.911], [5.346, 7.18, 10.66], [9.306, 6.766, 9.738], [9.162, 8.438, 5.663], [3.307, 0.58, 7.791], [7.944, 6.804, 8.873], [9.336, 3.761, 11.509], [9.662, 2.599, 14.749], [0.934, 4.253, 5.885], [0.717, 7.228, 17.272], [4.21, 3.451, 8.677], [7.398, 1.204, 9.58], [6.353, 0.323, 10.509], [1.157, 9.129, 8.973], [6.004, 10.058, 11.911], [0.987, 2.714, 5.263], [4.638, 3.6, 10.264], [1.383, 4.032, 7.414], [1.86, 5.415, 5.251], [4.829, 0.07, 7.539], [0.936, 2.851, 9.944], [10.039, 0.561, 12.33], [2.594, 0.757, 6.336], [7.766, 3.491, 6.331], [7.746, 4.843, 15.35], [0.278, 0.039, 5.456], [2.464, 6.873, 5.722], [5.547, 8.555, 11.48], [0.528, 1.597, 7.645], [0.219, 6.762, 10.485], [1.073, 1.298, 6.115], [9.331, 9.663, 18.509], [4.354, 3.25, 16.609], [9.157, 5.147, 20.72], [2.488, 8.704, 24.454], [1.017, 8.707, 23.061], [7.288, 1.074, 20.341], [8.988, 8.715, 22.853], [2.49, 1.702, 24.454], [9.525, 8.645, 20.44], [0.966, 8.854, 19.736], [5.87, 8.742, 15.53], [1.342, 10.455, 24.875], [3.017, 9.746, 18.363], [2.489, 5.2, 24.452], [10.405, 3.453, 23.338], [8.299, 3.367, 19.783], [7.742, 5.205, 24.438], [3.787, 6.952, 24.824], [5.152, 6.954, 23.348], [3.631, 1.787, 20.815], [3.786, 10.453, 24.829], [6.5, 7.518, 17.565], [4.854, 8.456, 19.394], [7.451, 6.952, 13.632], [8.988, 1.704, 22.856], [2.493, 3.465, 20.578], [1.02, 5.202, 23.055], [5.15, 10.454, 23.351], [3.679, 5.358, 20.607], [9.966, 10.463, 21.203], [2.635, 4.797, 18.376], [2.606, 6.955, 20.513], [3.734, 8.708, 22.868], [7.365, 8.724, 20.318], [8.719, 6.798, 19.106], [4.381, 0.28, 16.247], [5.129, 5.281, 19.047], [6.264, 8.705, 23.055], [5.153, 3.453, 23.348], [8.91, 0.958, 13.921], [5.053, 3.442, 21.192], [6.266, 1.702, 23.062], [4.796, 1.915, 19.071], [10.407, 6.954, 23.337], [3.029, 8.892, 20.381], [9.039, 6.957, 24.806], [6.596, 10.452, 24.873], [7.741, 8.705, 24.44], [8.992, 5.206, 22.853], [6.382, 6.938, 19.641], [1.342, 3.454, 24.875], [9.037, 10.457, 24.816], [3.738, 1.701, 22.868], [4.822, 10.47, 21.136], [1.037, 0.017, 18.559], [2.265, 0.424, 20.47], [7.744, 1.703, 24.444], [10.404, 10.457, 23.341], [3.786, 3.45, 24.824], [4.575, 8.829, 17.347], [9.182, 1.786, 20.708], [6.266, 5.205, 23.054], [6.597, 3.458, 24.869], [1.344, 6.951, 24.869], [5.122, 6.729, 21.251], [9.037, 3.456, 24.809], [0.265, 8.52, 15.775], [3.738, 5.2, 22.868], [6.339, 3.589, 19.537], [1.02, 1.705, 23.059], [6.598, 6.956, 24.868], [7.172, 5.316, 20.522], [4.905, 5.97, 11.616], [10.389, 5.645, 14.083], [7.861, 9.316, 17.185], [4.95, 0.228, 12.958], [6.79, 3.359, 17.578], [1.277, 3.402, 12.51], [6.281, 10.168, 18.076], [9.612, 9.352, 14.274], [9.972, 6.166, 17.851], [2.271, 5.935, 12.79], [0.054, 1.811, 19.138], [4.242, 3.806, 12.865], [1.271, 3.434, 18.966], [0.101, 5.04, 19.229], [5.362, 5.428, 15.714], [2.605, 4.278, 13.442], [8.597, 8.32, 12.922], [6.265, 10.174, 19.955], [6.228, 2.167, 14.937], [7.791, 0.171, 15.655], [6.248, 3.634, 15.933], [10.233, 3.455, 21.303], [2.448, 4.554, 15.21], [5.839, 0.189, 14.78], [2.225, 1.886, 17.908], [6.84, 6.828, 15.532], [7.254, 9.93, 13.052], [1.413, 7.817, 14.36], [10.089, 6.915, 21.278], [10.049, 4.666, 16.768], [3.56, 5.286, 16.709], [7.793, 1.986, 12.666], [6.707, 4.246, 11.987], [9.522, 4.358, 15.099], [3.953, 1.7, 17.413], [0.807, 10.155, 16.608]]}, "structure_after_r2SCAN": {"cell_angstrom": [10.5, 10.5, 30.0], "elements": "O O Si O Si O Si O O O O Si O Si O O Si O O O O O O Si O O O O Si O O O Si Si Si O O Si O O Si O Si O O Si Si O O Si O Si Si O Si Si O O O O O O O O O O O Si O O Si Si O O Hf Hf O O O Hf Hf O O O O Hf Hf O Hf O Hf Hf O O O O O O O Hf Hf O O O O O O O O O Hf Hf O O O Hf Hf O O Hf O Hf O O O O Hf O Hf Hf O Hf Hf O O O O O Hf O Hf O O O O O Sn O O O O O Ti O O O Sn O O Ti Sn Ti O O Ti O O Sn O Sn O O O O Sn O O Ti Ti O", "tags": "000011001110110101010000001100001000010110110011101011110100011001001010111221221112122122212111212211112111122112121222212221112221122212121221111111111111111111111111111111111111", "positions_angstrom": [[2.664, 7.051, 7.342], [5.564, 3.476, 7.813], [6.219, 0.589, 6.843], [2.446, 10.055, 8.753], [5.08, 4.364, 11.63], [7.287, 2.777, 10.042], [6.163, 3.412, 6.313], [1.375, 8.033, 5.309], [8.679, 9.047, 11.013], [6.718, 6.716, 9.915], [0.002, 7.32, 12.022], [8.824, 4.387, 7.131], [3.428, 7.175, 16.733], [7.78, 3.183, 11.531], [7.292, 1.156, 7.955], [0.742, 5.27, 10.596], [5.41, 6.345, 5.819], [4.11, 7.29, 9.57], [6.736, 7.254, 5.51], [0.479, 9.949, 10.148], [0.376, 8.959, 7.56], [8.032, 5.595, 7.811], [9.531, 3.603, 8.371], [0.558, 3.048, 8.393], [3.46, 4.846, 8.392], [6.916, 9.828, 6.109], [8.605, 7.557, 16.125], [8.905, 0.852, 9.895], [0.179, 8.973, 5.962], [4.008, 6.889, 5.125], [3.392, 2.081, 8.413], [5.607, 4.732, 5.495], [0.912, 6.704, 13.305], [7.649, 8.38, 6.301], [3.836, 6.4, 8.269], [9.908, 4.815, 5.99], [5.872, 1.86, 5.846], [9.654, 10.363, 10.9], [5.21, 6.528, 7.418], [1.296, 7.642, 9.638], [0.384, 3.791, 11.177], [7.77, 8.082, 7.911], [5.331, 7.165, 10.632], [9.297, 6.782, 9.713], [9.162, 8.438, 5.663], [3.307, 0.58, 7.791], [7.932, 6.802, 8.865], [9.288, 3.798, 11.498], [9.536, 2.572, 14.634], [0.934, 4.253, 5.885], [0.522, 7.153, 17.144], [4.21, 3.451, 8.677], [7.393, 1.246, 9.564], [6.312, 0.361, 10.433], [1.158, 9.129, 8.966], [5.926, 10.08, 11.806], [0.987, 2.714, 5.263], [4.612, 3.587, 10.272], [1.383, 4.032, 7.414], [1.86, 5.415, 5.251], [4.829, 0.07, 7.539], [0.916, 2.852, 9.951], [9.983, 0.513, 12.325], [2.594, 0.757, 6.336], [7.766, 3.491, 6.331], [7.57, 4.8, 15.071], [0.278, 0.039, 5.456], [2.464, 6.873, 5.722], [5.542, 8.56, 11.395], [0.528, 1.597, 7.645], [0.213, 6.768, 10.444], [1.073, 1.298, 6.115], [9.151, 9.563, 18.345], [4.211, 3.199, 16.446], [8.922, 5.035, 20.497], [2.281, 8.596, 24.222], [0.811, 8.599, 22.829], [7.113, 0.88, 20.178], [8.782, 8.607, 22.622], [2.283, 1.594, 24.222], [9.339, 8.525, 20.246], [0.795, 8.749, 19.561], [5.651, 8.662, 15.31], [1.136, 10.347, 24.643], [2.834, 9.692, 18.177], [2.282, 5.092, 24.22], [10.199, 3.345, 23.107], [8.03, 3.216, 19.638], [7.536, 5.097, 24.206], [3.58, 6.844, 24.592], [4.945, 6.846, 23.117], [3.449, 1.682, 20.592], [3.579, 10.345, 24.597], [6.326, 7.473, 17.355], [4.651, 8.364, 19.196], [7.301, 6.945, 13.44], [8.782, 1.596, 22.624], [2.275, 3.343, 20.455], [0.814, 5.094, 22.824], [4.943, 10.346, 23.119], [3.443, 5.257, 20.396], [9.786, 10.353, 20.981], [2.437, 4.72, 18.339], [2.395, 6.864, 20.39], [3.528, 8.6, 22.636], [7.163, 8.593, 20.12], [8.499, 6.729, 18.906], [4.198, 0.225, 16.055], [4.888, 5.219, 18.719], [6.058, 8.597, 22.823], [4.946, 3.345, 23.116], [8.789, 0.916, 13.855], [4.848, 3.364, 20.944], [6.06, 1.594, 22.83], [4.634, 1.836, 18.845], [10.201, 6.846, 23.105], [2.833, 8.788, 20.214], [8.833, 6.849, 24.575], [6.39, 10.344, 24.641], [7.535, 8.597, 24.208], [8.786, 5.098, 22.622], [6.178, 6.862, 19.408], [1.135, 3.346, 24.643], [8.831, 10.349, 24.585], [3.532, 1.593, 22.636], [4.609, 10.37, 20.926], [0.857, -0.06, 18.42], [2.06, 0.337, 20.287], [7.537, 1.595, 24.212], [10.197, 10.349, 23.109], [3.58, 3.342, 24.592], [4.375, 8.786, 17.157], [8.972, 1.658, 20.505], [6.06, 5.097, 22.822], [6.39, 3.35, 24.638], [1.138, 6.843, 24.638], [4.925, 6.601, 21.008], [8.83, 3.348, 24.578], [0.122, 8.456, 15.656], [3.532, 5.092, 22.636], [6.117, 3.512, 19.286], [0.814, 1.597, 22.827], [6.392, 6.848, 24.636], [6.94, 5.214, 20.237], [4.865, 5.97, 11.592], [10.297, 5.738, 14.0], [7.695, 9.216, 17.039], [4.831, 0.212, 12.82], [6.669, 3.357, 17.341], [1.197, 3.435, 12.524], [6.097, 10.077, 17.885], [9.452, 9.278, 14.186], [9.726, 6.109, 17.628], [2.222, 5.961, 12.754], [-0.16, 1.717, 18.938], [4.19, 3.83, 12.88], [1.048, 3.346, 18.861], [-0.182, 4.904, 18.977], [5.218, 5.396, 15.577], [2.536, 4.316, 13.449], [8.479, 8.302, 12.784], [6.058, 10.036, 19.76], [6.112, 2.083, 14.782], [7.623, 0.085, 15.555], [6.108, 3.601, 15.703], [10.036, 3.355, 21.056], [2.326, 4.601, 15.198], [5.694, 0.119, 14.639], [2.043, 1.851, 17.766], [6.672, 6.789, 15.328], [7.16, 9.943, 12.958], [1.367, 7.886, 14.274], [9.885, 6.782, 21.048], [9.812, 4.624, 16.53], [3.496, 5.22, 16.73], [7.737, 1.958, 12.56], [6.658, 4.242, 11.991], [9.361, 4.349, 14.859], [3.755, 1.644, 17.213], [0.629, 10.101, 16.462]]}, "run_times": ["melt and quench of 2 cells with the learned potential PET-MAD, 64 runs (180 atoms): 2,502 to 6,397 s each on 4 vCPUs (AMD EPYC, Intel Xeon).", "r²SCAN relaxation, 127 runs (180 atoms): 124 to 801 s each on 16 vCPUs (AMD EPYC, Intel Xeon).", "HSE06 single point, 4 runs (180 atoms): 538 to 1,555 s each on 16 vCPUs (AMD EPYC, Intel Xeon)."]}